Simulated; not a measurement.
{"formula": "Ba8IrPd3", "space_group": "C222", "property": "electric field gradients and quadrupole couplings", "method": {"name": "r²SCAN", "program": "our DFT code", "known_error": "These runs use's own PAW data, which differ from the ground state's."}, "notes": ["The gradients are for atoms at rest. Vzz is the tensor's principal value of largest size. A coupling is the size of eQVzz/h, for the isotope's tabulated quadrupole moment Q (Stone, IAEA, INDC(NDS)-0833, 2021). A site's number counts its element's sites in the structure's order.", "Spin–orbit coupling is left out, which can move the gradients at and beside Ir. In our tests it moved some heavy elements' by next to nothing, and Bi's in Bi₂Se₃ by over half."], "caution": "Some of these results are doubtful; see the notes after them.", "structure": {"cell": {"a": 9.061, "b": 13.179, "c": 9.105}, "sites": [["Ba", "4g", 0, 0.2309, 0], ["Ba", "4h", 0, 0.2412, 0.5], ["Ba", "8l", 0.2328, 0.0101, 0.2404], ["Ir", "2a", 0, 0, 0], ["Pd", "2d", 0, 0, 0.5], ["Pd", "4k", 0.25, 0.25, 0.2542]], "relaxed_in": "r²SCAN", "starting_structure": "a calculated one from the Alexandria database"}, "values": {"sites": {"Ba1": {"Vzz_1e21_V_per_m2": -6.72, "asymmetry": 0.67, "isotope": "137Ba", "quadrupole_coupling_size_MHz": 38.4, "highest_NQR_line_MHz": 20.6}, "Ba2": {"Vzz_1e21_V_per_m2": -7.35, "asymmetry": 0.5, "isotope": "137Ba", "quadrupole_coupling_size_MHz": 41.9, "highest_NQR_line_MHz": 21.8}, "Ba3": {"Vzz_1e21_V_per_m2": 1.49, "asymmetry": 0.88, "isotope": "137Ba", "quadrupole_coupling_size_MHz": 8.49, "highest_NQR_line_MHz": 4.76}, "Ir": {"Vzz_1e21_V_per_m2": 2.32, "asymmetry": 0.15, "Vzz_axis": "along c", "isotope": "191Ir", "quadrupole_coupling_size_MHz": 45.8, "highest_NQR_line_MHz": 23.0}, "Pd1": {"Vzz_1e21_V_per_m2": -1.85, "asymmetry": 0.56, "isotope": "105Pd", "quadrupole_coupling_size_MHz": 29.6, "highest_NQR_line_MHz": 8.41}, "Pd2": {"Vzz_1e21_V_per_m2": 1.86, "asymmetry": 0.64, "isotope": "105Pd", "quadrupole_coupling_size_MHz": 29.7, "highest_NQR_line_MHz": 8.36}}}, "ground_state": {"method": "r²SCAN", "program": "our DFT code", "energy_above_hull_meV_per_atom": 15, "magnetic_order": "none"}, "notes_on_the_results": {"notes": ["By Löwdin's projections in our DFT code, Ir's d orbitals hold 8.37 electrons, and dxy + dx²−y² − (dxz + dyz)/2 − dz² is +0.01, with z along the axis of Vzz. These counts move charge from anions to cations, so they compare only between sites with like neighbours, and to about 0.03 electron. A positive imbalance makes Vzz more positive, but uneven p orbitals, which aren't counted, often outweigh it.", "The gradient at Pd1 and Pd2 is what is left of large parts that cancel. In our repeats of gradients over 0.3 × 10²¹ V/m² that passed our other checks, our DFT code's and VASP's sizes differed by over a quarter at 3 of 36 sites of Pd.", "The gradient at Ir is less sure than the known error says.", "At Ba1, Ba2, Ba3, Pd1 and Pd2, a coarser mesh of k-points may change the gradient by up to a quarter, or by 0.04 × 10²¹ V/m² where it is small.", "Where the asymmetry is near 1, Vzz's sign and axis say little."]}, "run_times": {"this_property": ["Our DFT code, r²SCAN single point with electric field gradients (12 atoms, 384 k-points): 2.3 min on 4 vCPUs (Intel Xeon).", "Our DFT code, r²SCAN single point with electric field gradients on a coarser k-mesh as a check (12 atoms, 180 k-points): 55 s on 4 vCPUs (Intel Xeon).", "Our DFT code, r²SCAN single point (12 atoms, 180 k-points): 31 s on 16 vCPUs (AMD EPYC).", "Together these used 21 vCPU-minutes."]}}